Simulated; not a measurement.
{"series": "A free film of a compound in the phase tetragonal (P4₂/nmc) with (101) faces, 8 layers of cations thick, with its lattice free, bare", "what_changes": "the compound", "about": "These values are gathered from the members' own records, and the series may have further members that aren't given here. A pair of members is compared in the methods that have both. The methods disagree on it if two put it in opposite orders, each by more than any stated margin, and it's otherwise too close to tell if one is within that margin. Signs are counted likewise. A percentage is null where the mean size is within the margin. Agreement between methods doesn't show that they're right.", "quantities": [{"quantity": "the mean surface energy of its two faces, in J/m²", "methods_and_checks": ["Single points, in VASP unless another code is named, on r²SCAN+rVV10 structures that the learned potential PET-MAD searched, at 0 K with static nuclei. One-shot HSE06 is HSE06's energy and levels on r²SCAN+rVV10's orbitals, without self-consistency. r²SCAN+rVV10's bare surface energies, as means over Wulff shapes, against 17 measured on oxides, nearly all by calorimetry on powders: 28% off on average (our mark is 25%), and 7 are too large in size; the changes between them are 79% off (mark 50%), and 37 of 49 go the right way. This missed our marks. The measurements disagree too: monoclinic ZrO2 has 3.45 J/m² by its heat of solution (Radha et al., 2009), and 1.93 by that of adsorbing water (Drazin and Castro, 2015). r²SCAN+rVV10's shifts of the outer atoms, against 18 from diffraction on TiO2, Al2O3, MgO and ZnO: 64% off on average (our mark is 40%), and 12 are too large in size; 16 of 18 have the right sign. This missed our marks. A search with twice the effort, from another seed, found a lower form, by over 0.02 J/m², in 0 of 40 bare films that keep their phase. The largest gain was 0.00 J/m², or 0% of their mean surface energy. The records give the forms so found, but a film with no such start may have missed as much."], "members": [{"member": "HfO2", "note": "It has left its phase, as it was cut."}, {"member": "ZrO2", "r²SCAN+rVV10": 1.369, "r²SCAN": 1.175, "PBEsol": 1.072, "LDA": 1.205, "one-shot HSE06": 1.048}, {"member": "Hf0.5Zr0.5O2", "r²SCAN+rVV10": 1.4, "r²SCAN": 1.193, "PBEsol": 1.098, "LDA": 1.244, "one-shot HSE06": 1.064}], "agreement": {"margin": 0.02, "all methods": {"on_each_member's_sign": {"agree": 2, "disagree": 0}, "on_each_pair's_order": {"agree": 0, "disagree": 0, "too_close_to_tell": 1}}, "r²SCAN against r²SCAN+rVV10": {"on_each_member's_sign": {"agree": 2, "disagree": 0}, "on_each_pair's_order": {"agree": 0, "disagree": 0, "too_close_to_tell": 1}, "mean_difference": -0.2, "mean_absolute_difference_as_percent_of_the_mean_size": 14.5, "mean_absolute_difference_in_changes_between_members_as_percent_of_their_mean_size": 41.9}, "PBEsol against r²SCAN+rVV10": {"on_each_member's_sign": {"agree": 2, "disagree": 0}, "on_each_pair's_order": {"agree": 1, "disagree": 0}, "mean_difference": -0.299, "mean_absolute_difference_as_percent_of_the_mean_size": 21.6, "mean_absolute_difference_in_changes_between_members_as_percent_of_their_mean_size": 16.1}, "LDA against r²SCAN+rVV10": {"on_each_member's_sign": {"agree": 2, "disagree": 0}, "on_each_pair's_order": {"agree": 1, "disagree": 0}, "mean_difference": -0.16, "mean_absolute_difference_as_percent_of_the_mean_size": 11.6, "mean_absolute_difference_in_changes_between_members_as_percent_of_their_mean_size": 25.8}, "one-shot HSE06 against r²SCAN+rVV10": {"on_each_member's_sign": {"agree": 2, "disagree": 0}, "on_each_pair's_order": {"agree": 0, "disagree": 0, "too_close_to_tell": 1}, "mean_difference": -0.328, "mean_absolute_difference_as_percent_of_the_mean_size": 23.7, "mean_absolute_difference_in_changes_between_members_as_percent_of_their_mean_size": 48.4}}}, {"quantity": "the film's energy over the compound's usual crystal, in meV per cation", "methods_and_checks": ["Single points, in VASP unless another code is named, on r²SCAN+rVV10 structures that the learned potential PET-MAD searched, at 0 K with static nuclei. One-shot HSE06 is HSE06's energy and levels on r²SCAN+rVV10's orbitals, without self-consistency. r²SCAN+rVV10's bare surface energies, as means over Wulff shapes, against 17 measured on oxides, nearly all by calorimetry on powders: 28% off on average (our mark is 25%), and 7 are too large in size; the changes between them are 79% off (mark 50%), and 37 of 49 go the right way. This missed our marks. The measurements disagree too: monoclinic ZrO2 has 3.45 J/m² by its heat of solution (Radha et al., 2009), and 1.93 by that of adsorbing water (Drazin and Castro, 2015). r²SCAN+rVV10's shifts of the outer atoms, against 18 from diffraction on TiO2, Al2O3, MgO and ZnO: 64% off on average (our mark is 40%), and 12 are too large in size; 16 of 18 have the right sign. This missed our marks. A search with twice the effort, from another seed, found a lower form, by over 0.02 J/m², in 0 of 40 bare films that keep their phase. The largest gain was 0.00 J/m², or 0% of their mean surface energy. The records give the forms so found, but a film with no such start may have missed as much."], "members": [{"member": "HfO2", "note": "It has left its phase, as it was cut.", "r²SCAN+rVV10": 309.9, "r²SCAN": 277.5, "PBEsol": 252.2, "LDA": 281.1, "one-shot HSE06": 254.0}, {"member": "ZrO2", "r²SCAN+rVV10": 303.8, "r²SCAN": 288.1, "PBEsol": 268.8, "LDA": 268.5, "one-shot HSE06": 282.5}, {"member": "Hf0.5Zr0.5O2", "r²SCAN+rVV10": 341.0, "r²SCAN": 324.0, "PBEsol": 299.7, "LDA": 303.4, "one-shot HSE06": 313.0}], "agreement": {"margin": 3.0, "all methods": {"on_each_member's_sign": {"agree": 3, "disagree": 0}, "on_each_pair's_order": {"agree": 2, "disagree": 1}}, "r²SCAN against r²SCAN+rVV10": {"on_each_member's_sign": {"agree": 3, "disagree": 0}, "on_each_pair's_order": {"agree": 2, "disagree": 1}, "mean_difference": -21.7, "mean_absolute_difference_as_percent_of_the_mean_size": 6.8, "mean_absolute_difference_in_changes_between_members_as_percent_of_their_mean_size": 44.9}, "PBEsol against r²SCAN+rVV10": {"on_each_member's_sign": {"agree": 3, "disagree": 0}, "on_each_pair's_order": {"agree": 2, "disagree": 1}, "mean_difference": -44.7, "mean_absolute_difference_as_percent_of_the_mean_size": 14.0, "mean_absolute_difference_in_changes_between_members_as_percent_of_their_mean_size": 61.0}, "LDA against r²SCAN+rVV10": {"on_each_member's_sign": {"agree": 3, "disagree": 0}, "on_each_pair's_order": {"agree": 3, "disagree": 0}, "mean_difference": -33.9, "mean_absolute_difference_as_percent_of_the_mean_size": 10.7, "mean_absolute_difference_in_changes_between_members_as_percent_of_their_mean_size": 23.7}, "one-shot HSE06 against r²SCAN+rVV10": {"on_each_member's_sign": {"agree": 3, "disagree": 0}, "on_each_pair's_order": {"agree": 2, "disagree": 1}, "mean_difference": -35.1, "mean_absolute_difference_as_percent_of_the_mean_size": 11.0, "mean_absolute_difference_in_changes_between_members_as_percent_of_their_mean_size": 93.0}}}, {"quantity": "the film's gap, in eV", "methods_and_checks": ["Single points, in VASP unless another code is named, on r²SCAN+rVV10 structures that the learned potential PET-MAD searched, at 0 K with static nuclei. One-shot HSE06 is HSE06's energy and levels on r²SCAN+rVV10's orbitals, without self-consistency. The crystals' ionisation energies in HSE06, one-shot or self-consistent, against 9 from photoemission on oxides and GaN: 7% off on average (our mark is 10%), and 3 are too large in size; the changes between them are 71% off (mark 50%), and 24 of 27 go the right way. This missed our marks. A search with twice the effort, from another seed, found a lower form, by over 0.02 J/m², in 0 of 40 bare films that keep their phase. The largest gain was 0.00 J/m², or 0% of their mean surface energy. The records give the forms so found, but a film with no such start may have missed as much. One-shot gaps are wider than self-consistent ones by 10% in TiO2, 32% in CeO2, and within 5% of them in our other compounds that had both."], "members": [{"member": "HfO2", "note": "It has left its phase, as it was cut.", "r²SCAN+rVV10": 4.79, "one-shot HSE06": 5.99}, {"member": "ZrO2", "r²SCAN+rVV10": 4.26, "one-shot HSE06": 5.49}, {"member": "Hf0.5Zr0.5O2", "r²SCAN+rVV10": 4.31, "one-shot HSE06": 5.56}], "agreement": {"margin": 0.05, "one-shot HSE06 against r²SCAN+rVV10": {"on_each_member's_sign": {"agree": 3, "disagree": 0}, "on_each_pair's_order": {"agree": 2, "disagree": 0, "too_close_to_tell": 1}, "mean_difference": 1.23, "mean_absolute_difference_as_percent_of_the_mean_size": 27.5, "mean_absolute_difference_in_changes_between_members_as_percent_of_their_mean_size": 9.4}}}, {"quantity": "the crystal's ionisation energy through the film's faces, as their mean, in eV", "methods_and_checks": ["Single points, in VASP unless another code is named, on r²SCAN+rVV10 structures that the learned potential PET-MAD searched, at 0 K with static nuclei. One-shot HSE06 is HSE06's energy and levels on r²SCAN+rVV10's orbitals, without self-consistency. The crystals' ionisation energies in HSE06, one-shot or self-consistent, against 9 from photoemission on oxides and GaN: 7% off on average (our mark is 10%), and 3 are too large in size; the changes between them are 71% off (mark 50%), and 24 of 27 go the right way. This missed our marks. A search with twice the effort, from another seed, found a lower form, by over 0.02 J/m², in 0 of 40 bare films that keep their phase. The largest gain was 0.00 J/m², or 0% of their mean surface energy. The records give the forms so found, but a film with no such start may have missed as much. One-shot gaps are wider than self-consistent ones by 10% in TiO2, 32% in CeO2, and within 5% of them in our other compounds that had both."], "members": [{"member": "HfO2", "note": "It has left its phase, as it was cut."}, {"member": "ZrO2", "r²SCAN+rVV10": 7.64, "one-shot HSE06": 8.36}, {"member": "Hf0.5Zr0.5O2", "r²SCAN+rVV10": 7.71, "one-shot HSE06": 8.41}], "agreement": {"margin": 0.05, "one-shot HSE06 against r²SCAN+rVV10": {"on_each_member's_sign": {"agree": 2, "disagree": 0}, "on_each_pair's_order": {"agree": 0, "disagree": 0, "too_close_to_tell": 1}, "mean_difference": 0.71, "mean_absolute_difference_as_percent_of_the_mean_size": 9.3, "mean_absolute_difference_in_changes_between_members_as_percent_of_their_mean_size": 28.6}}}, {"quantity": "the mean strain of the free lattice, in per cent", "methods_and_checks": ["Single points, in VASP unless another code is named, on r²SCAN+rVV10 structures that the learned potential PET-MAD searched, at 0 K with static nuclei. One-shot HSE06 is HSE06's energy and levels on r²SCAN+rVV10's orbitals, without self-consistency. It hasn't been checked against measurements. A search with twice the effort, from another seed, found a lower form, by over 0.02 J/m², in 0 of 40 bare films that keep their phase. The largest gain was 0.00 J/m², or 0% of their mean surface energy. The records give the forms so found, but a film with no such start may have missed as much."], "members": [{"member": "HfO2", "note": "It has left its phase, as it was cut.", "r²SCAN+rVV10": -6.8}, {"member": "ZrO2", "r²SCAN+rVV10": -1.92}, {"member": "Hf0.5Zr0.5O2", "r²SCAN+rVV10": -2.25}]}]}